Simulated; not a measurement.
{"formula": "MnSO3·3H2O", "space_group": "P2_1/c", "property": "surface energy and band edges", "of": {"face": "(1 0 -1)", "termination": "H (out of OH), with OH at 0.48 Å, OH at 0.75 Å, S at 1.18 Å, O (out of OH) at 1.41 Å, H at 1.53 Å, O at 1.61 Å, Mn at 1.83 Å, OH2 at 2.03 Å, O at 2.20 Å, O at 2.45 Å, OH2 at 2.63 Å, Mn at 2.83 Å, O at 3.04 Å, H at 3.13 Å, OH at 3.28 Å, S at 3.47 Å, OH at 3.78 Å, OH at 3.91 Å, OH at 4.05 Å, OH at 4.18 Å, S at 4.49 Å, OH at 4.68 Å and H at 4.83 Å beneath it as cut"}, "method": {"name": "r²SCAN+U+rVV10 (U = 1.7 eV on Mn) on a slab, with HSE06 for the band edges that are marked so", "program": "dft", "known_error": "Magnets with a gap are untested, and on ten faces of other crystals ionisation energies were on average 0.8 eV too low in r²SCAN and 0.4 eV off in HSE06, and up to 1.7 and 1.1 too low. No slab in those tests had a U."}, "notes": ["The slab was started in the crystal's magnetic order, and no other was tried at the face.", "The band edges are the crystal's own, and leave out the face's states in the gap.", "Layers, chains or molecules can stay where the learned potential left them, with forces under the limit, so the outer atoms' moves are unsure.", "The moments are sizes, for each element's outermost atoms, however deep those lie. Each is within a sphere whose radius is about 0.4 of its atom's shortest bond, so a change in that bond at the face changes the value by that alone.", "The cut isn't flat, but goes round some atoms.", "The cut breaks 5.3 Mn–O (2.15 to 2.29 Å) bonds per nm², besides 7.9 H···O (1.71 to 1.76 Å) hydrogen bonds, for the two new faces together.", "With a U, the d or f electrons at a face may have several states, and no other was sought.", "The slab is bare and stoichiometric. A learned potential (PET-OMat) chose its cut and starting positions, from which r²SCAN+U+rVV10 relaxed it, with its middle held. A reconstruction may have been missed.", "The remaining notes are on the crystal's structure and ground state.", "In our tests on oxides of divalent Mn or Ni, the gap in r²SCAN with a U was mostly too narrow, by up to 1.8 eV.", "r²SCAN+U+rVV10 can choose the wrong magnetic order, or give one to a crystal that really has none."], "caution": "Some of these results are doubtful; see the notes after them.", "values": {"surface_energy_J_per_m2": 0.54, "ionisation_energy_eV": 6.11, "electron_affinity_eV": 1.03, "ionisation_energy_hse06_eV": 6.8, "electron_affinity_hse06_eV": 0.58, "gap_at_face_eV": 4.36, "empty_surface_states_below_conduction_bottom_eV": 0.72, "tensile_surface_stress_averaged_over_directions_N_per_m": 0.2, "outer_atoms_move_out_from_slab_middle_A": {"H": -1.61}, "moment_within_spheres_of_topmost_atoms_μB": {"Mn": 4.14}, "their_moment_within_spheres_in_the_crystal_μB": {"Mn": 4.26}}, "structure": {"cell": {"a": 6.638, "b": 8.74, "c": 10.384, "beta": 123.69}, "sites": [["Mn", "4e", 0.2168, 0.2402, 0.1415], ["H", "4e", 0.2202, 0.5224, 0.4784], ["H", "4e", 0.3083, 0.6852, 0.7685], ["H", "4e", 0.3199, 0.6751, 0.1006], ["H", "4e", 0.4739, 0.5419, 0.8532], ["H", "4e", 0.4836, 0.0049, 0.131], ["H", "4e", 0.471, 0.6757, 0.0242], ["S", "4e", 0.0003, 0.5701, 0.1736], ["O", "4e", 0.0437, 0.6399, 0.3228], ["O", "4e", 0.0575, 0.7044, 0.1], ["O", "4e", 0.2134, 0.0398, 0.7321], ["O", "4e", 0.3125, 0.0343, 0.0763], ["O", "4e", 0.4669, 0.6542, 0.8585], ["O", "4e", 0.4832, 0.6601, 0.1226]], "relaxed_in": "r²SCAN+U+rVV10 (U = 1.7 eV on Mn)", "starting_structure": "a calculated one from the Materials Project", "slab": {"atoms": 168, "thickness_A": 19.8, "surface_cell": {"a": 8.68, "b": 8.74, "gamma": 90.0}}}, "ground_state": {"method": "r²SCAN+U+rVV10", "program": "dft", "energy_above_hull_meV_per_atom": 28, "magnetic_order": "antiferromagnetic"}, "notes_on_the_results": {"notes": ["Relaxing moves H atoms by up to 1.8 Å, so the values are of a face that has rearranged, and may no longer end as it was cut."]}, "run_times": {"this_property": ["The learned potential PET-OMat, first guess at the structure, which DFT may not use (56 atoms): 12 s on 4 vCPUs (Intel Xeon).", "The learned potential PET-OMat, screening and relaxations of candidate slabs, 6 runs: from 11 s (at most 96 atoms) to 40 min (at most 200 atoms, 12 faces) on 16 vCPUs, summing to 51 min.", "r²SCAN+U+rVV10 relaxation in a fixed cell, 6 runs (spin-polarised, cell with vacuum): from 78 s (112 atoms, 6 k-points, 8 steps) to 2.9 min (112 atoms, 4 k-points, 13 steps) on 16 vCPUs, summing to 12 min.", "r²SCAN+U+rVV10 single point, 12 runs (spin-polarised): from 22 s (56 atoms, 36 k-points) to 5.1 min (168 atoms, 12 k-points, cell with vacuum) on 16 vCPUs, summing to 16 min.", "r²SCAN+U+rVV10 single point with band energies, 5 runs (spin-polarised): from 14 s (56 atoms, 12 k-points, bands at 1 k-point) to 6.2 min (168 atoms, 12 k-points, bands at 20 k-points, cell with vacuum) on 16 vCPUs (AMD EPYC), summing to 18 min.", "HSE06 single point with band energies (56 atoms, 12 k-points, bands at 3 k-points, spin-polarised): 68 s on 16 vCPUs (AMD EPYC).", "HSE06 single point, 3 runs (112 atoms, 4 k-points, spin-polarised, cell with vacuum): 2.1 to 3.3 min each on 16 vCPUs (AMD EPYC), summing to 7.7 min.", "Together these used 28 vCPU-hours.", "These runs were for 3 cuts of its faces together."]}}